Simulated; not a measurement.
{"step": "CH2CH2NCH2* → C2H4* + CH2N*", "face": "Ni₂Al₃(10-11)", "about": "Part of a network of reactions for the thermal atomic layer deposition of Ni2Al3 on itself. The slab was cut from the crystal at rev-vdW-DF2's lattice (a = 4.023, c = 4.895 Å), and is 8.5 Å thick, with its lowest 56% of atoms held and Al outermost. In rev-vdW-DF2 it had the lowest surface energy of 27 endings of 9 low-index faces that aren't polar, each in its smallest cell, at chemical potentials midway between those of the film's equilibria with its two neighbouring solids. In rev-vdW-DF2's tests of this slab with Cl, CO and an adatom, a finer k-mesh than the energies' moved an energy of adsorption by up to 0.01 eV (0.9%), a wider cell (where the site was the same) by 0.01 eV (0.9%), and more held layers by 0.04 eV (2.9%), where the percentages are of those energies' mean size.", "method": "Plane-wave PAW DFT in our DFT code. rev-vdW-DF2 made the structures and vibrations, from starts that learned potentials proposed, and r²SCAN+rVV10, optB88-vdW and RPBE are single points on those structures. optB88-vdW is close kin to rev-vdW-DF2, so their agreement shows little, and RPBE has no dispersion, so it binds large fragments too weakly. A star marks what is adsorbed. Each fragment is alone in its cell on a clean face, where a film that grows is crowded and rough. Energies are electronic, with no zero-point energy unless they say so. The slab is Al60Ni30, with its lowest 50 atoms held, in a cell of 1.21 nm² by 25 Å, with a dipole correction. Its k-mesh is 2×2 shifted for structures and 3×3 for energies, which are extrapolated from a Gaussian smearing of 0.2 eV. Each energy had a search for lower electronic states. rev-vdW-DF2's also tested for a magnet, and the other methods have spin only where it found one. Wavenumbers are with the slab held still, so by the reduced mass the stretch of a bond to one of its atoms is too low, by up to about half where that atom is much the lighter. Reactants and products are each at their lowest found, and apart, from runs that aren't among those timed here. Atoms count as bonded within 1.22 times the sum of their covalent radii plus 0.1 Å, and hollows of different stacking aren't told apart.", "search": "The learned potential PET-MAD began 18 scans and 40 guesses with the bonds half made, and refined the lowest, which it also tried at 24 other places. Another learned potential climbed from 32 copies of the lowest tops. DFT tried 3 of the lowest paths, and a lower one may exist. Moves between sites and conformers are taken to be faster than the step. One calculator jumped between all these structures, which is the likely cause of any warning on its trajectory's energy.", "known_errors": ["Against 15 barriers of small molecules on Ru, Rh, Ir and NiAl, derived from measurements (three are those of functionals that match molecular beams, one of them RPBE), the mean absolute error was 0.41 eV (46% of the mean size) in rev-vdW-DF2, 0.50 (55%) in r²SCAN+rVV10, 0.35 (39%) in optB88-vdW and 0.16 (18%) in RPBE. On average rev-vdW-DF2 put the 7 from the gas 0.56 eV (77%) too low, the 5 splittings on the surface 0.29 eV (31%) too low and the 3 recombinations 0.28 eV (22%) too high. In rev-vdW-DF2, 29 differences between them of over 0.2 eV (0.87 on average) were 58% off, and 86% had the right sign. So rev-vdW-DF2 missed our pass mark (0.2 eV and 25%, with differences under 50% off and 85% right in sign). RPBE met it. Trends between faces are barely tested. No measured case had a halogen, a precursor or a large ligand, or was on Mo or a silicide.", "A random 162 steps were searched again on PET-MAD alone, about three times as hard and from another seed. In rev-vdW-DF2 its top was over 0.1 eV lower (about 14% of a typical barrier) in 24, and that much higher in 11. Only 10 of the lower ones were converged saddles that lead to the products, and those were at most 0.5 eV lower.", "As a test of the program alone, VASP made r²SCAN+rVV10 single points on the same structures for 1099 steps of smaller fragments without spin. Its barriers differed from our DFT code's by a mean 0.004 eV (0.6% of their mean size), and by at most 0.03."], "outcome": "The top is a saddle that was converged on DFT's forces, with a negative curvature along its mode. DFT relaxations from its two sides gave the structures before and after it. Those could stop at 0.05 eV/Å, so either may be a shelf and no true minimum.", "top_above_the_reactants_eV": {"rev-vdW-DF2": 0.95, "r²SCAN+rVV10": 1.02, "optB88-vdW": 0.89, "RPBE": 0.92, "range": "0.13 eV, 14% of their mean size (0.13 eV without RPBE)"}, "reaction_energy_eV": {"rev-vdW-DF2": -0.8, "r²SCAN+rVV10": -0.89, "optB88-vdW": -0.88, "RPBE": -0.9, "range": "0.10 eV, 12% of their mean size (0.09 eV without RPBE)", "signs": "agree"}, "rates": {"about": "By transition-state theory, at kT/h over the highest in free energy of the top and the two sides, with no tunnelling, diffusion or count of equivalent paths. Where two fragments meet, a constant is per site, and is to be multiplied by both coverages. The adsorbate's atoms vibrate harmonically on a rigid slab, with imaginary modes and those under 50 cm⁻¹ raised to that, which understates the entropy of what is loosely bound.", "°C": [200, 300, 400], "forward": {"rev-vdW-DF2_zero_point_change_to_the_top_eV": -0.09, "rev-vdW-DF2_prefactor_over_the_top_at_300_°C_per_s": "3.7e+13", "log10_rate_constant_per_s": {"rev-vdW-DF2": [4.2, 6.0, 7.2], "r²SCAN+rVV10": [3.5, 5.4, 6.7], "optB88-vdW": [4.9, 6.5, 7.6], "RPBE": [4.6, 6.3, 7.4], "range": [1.4, 1.1, 0.9], "range_without_RPBE": [1.4, 1.1, 0.9]}}, "backward": {"rev-vdW-DF2_zero_point_change_to_the_top_eV": 0.01, "rev-vdW-DF2_prefactor_over_the_top_at_300_°C_per_s": "1.3e+13", "log10_rate_constant_per_s": {"rev-vdW-DF2": [-5.7, -2.3, 0.0], "r²SCAN+rVV10": [-7.4, -3.7, -1.2], "optB88-vdW": [-5.9, -2.5, -0.2], "RPBE": [-6.4, -3.0, -0.6], "range": [1.7, 1.4, 1.2], "range_without_RPBE": [1.7, 1.4, 1.2]}}}, "in_rev-vdW-DF2": {"apart": {"CH2CH2NCH2*": "C to 1 Al (×2); N to 2 Al", "C2H4*": "C to 1 Al (×2)", "CH2N*": "C to 1 Al; N to 4 Al"}, "along_the_path": {"before": {"eV_against_the_top_on_the_structures_mesh": -0.93, "parting_C4–N7_Å": 1.51, "bonded": "C to 1 Al (×2); N to 2 Al"}, "top": {"eV_against_the_top_on_the_structures_mesh": 0.0, "parting_C4–N7_Å": 2.37, "bonded": "C to 1 Al (×2); N to 2 Al"}, "after": {"eV_against_the_top_on_the_structures_mesh": -1.61, "parting_C4–N7_Å": 3.25, "bonded": "C to 1 Al (×3); N to 4 Al"}}, "at_the_top": {"bonds_to_the_slab_Å": {"C1–Al(s)": [2.21], "N7–Al(s)": [1.86, 1.89], "C8–Al(s)": [2.07]}, "own_bonds_Å": {"C1–C4": 1.41, "N7–C8": 1.46}, "bader_charge_e": -2.35, "bader_charges_e": {"C1": -0.46, "C4": -0.01, "N7": -1.7, "C8": -0.28}, "work_function_eV": {"clean": 3.87, "with_it": 3.67}, "largest_move_of_a_slab_atom_Å": 0.45, "wavenumbers_cm-1": "201i 85 124 159 196 222 359 430 461 487 542 636 786 820 866 936 944 1103 1136 1156 1205 1392 1411 1454 2858 2910 2960 3042 3054 3146", "structure_Å": "C1 0.00 0.00 2.36; H2 0.10 -1.05 2.66; H3 -0.99 0.42 2.56; C4 1.09 0.83 2.68; H5 2.03 0.41 3.05; H6 0.93 1.88 2.92; N7 2.53 1.86 1.12; C8 3.59 2.56 1.84; H9 4.30 1.88 2.35; H10 3.18 3.26 2.59; Al(s) -0.38 -0.43 0.23; Al(s) 1.50 2.95 -0.02; Al(s) 2.47 0.40 -0.04; Al(s) 4.37 3.54 0.19"}}, "run_times": ["a search for a fragment's poses with the learned potential PET-MAD (100 atoms): 740 s on 16 vCPUs (Intel Xeon).", "a search for a step's saddles with the learned potential PET-MAD (100 atoms): 1,773 s on 16 vCPUs (AMD EPYC).", "rev-vdW-DF2 search for a saddle and its ends in our DFT code, with the learned potential PET-MAD choosing the steps (100 atoms): 1,153 s on 16 vCPUs (Intel Xeon).", "rev-vdW-DF2 relaxation of a slab in our DFT code (90 atoms): 31 s on 16 vCPUs (AMD EPYC).", "rev-vdW-DF2 single point on a slab in our DFT code, with a search for lower electronic states, 3 runs (90 to 100 atoms): 43 to 650 s each on 16 vCPUs (AMD EPYC, Intel Xeon).", "r²SCAN+rVV10 single point on a slab in our DFT code, with a search for lower electronic states, 2 runs (90 to 100 atoms): 125 to 135 s each on 16 vCPUs (AMD EPYC).", "optB88-vdW single point on a slab in our DFT code, with a search for lower electronic states, 2 runs (90 to 100 atoms): 32 to 41 s each on 16 vCPUs (AMD EPYC).", "RPBE single point on a slab in our DFT code, with a search for lower electronic states, 2 runs (90 to 100 atoms): 42 to 72 s each on 16 vCPUs (AMD EPYC, Intel Xeon).", "searches for saddles and their ends with a learned potential, and not DFT (100 atoms): 18 s on one shared H100.", "rev-vdW-DF2 force constants of an adsorbate by finite differences in our DFT code, 2 runs (100 atoms): 374 to 560 s each on 16 vCPUs (AMD EPYC, Intel Xeon)."]}